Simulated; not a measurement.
{"formula": "Y8PTe4Se3", "space_group": "R-3m", "property": "electric field gradients and quadrupole couplings", "method": {"name": "r²SCAN+rVV10", "program": "dft", "known_error": "In our tests on 74 crystals, 83 quadrupole couplings of various elements lay typically 10% from the measured ones, and within 25% four times in five, though small ones can be far off."}, "notes": ["The gradients are for atoms at rest. Vzz is the tensor's principal value of largest size. A site's number counts its element's sites in the structure's order.", "Spin–orbit coupling is left out, which can move the gradients at and beside Te. In our tests it moved some heavy elements' by next to nothing, and Bi's in Bi₂Se₃ by over half."], "caution": "Some of these results are doubtful; see the notes after them.", "structure": {"cell": {"a": 8.323, "c": 20.933}, "sites": [["Y", "6c", 0, 0, 0.2609], ["Y", "18h", 0.1595, 0.8405, 0.0708], ["P", "3a", 0, 0, 0], ["Te", "3b", 0, 0, 0.5], ["Te", "9d", 0.5, 0, 0.5], ["Se", "9e", 0.5, 0, 0]], "relaxed_in": "r²SCAN+rVV10", "starting_structure": "a calculated one from the Alexandria database"}, "values": {"sites": {"Y1": {"Vzz_1e21_V_per_m2": 0.37, "asymmetry": 0.0}, "Y2": {"Vzz_1e21_V_per_m2": -2.89, "asymmetry": 0.13}, "P": {"Vzz_1e21_V_per_m2": -0.01}, "Te1": {"Vzz_1e21_V_per_m2": 5.34, "asymmetry": 0.0}, "Te2": {"Vzz_1e21_V_per_m2": 4.72, "asymmetry": 0.45}, "Se": {"Vzz_1e21_V_per_m2": -1.13, "asymmetry": 0.63}}}, "ground_state": {"method": "r²SCAN+rVV10", "program": "dft", "energy_above_hull_meV_per_atom": 19, "magnetic_order": "none"}, "notes_on_the_results": {"notes": ["By Löwdin's projections, P's p orbital along the axis of Vzz holds 1.34 electrons, and the two across it 1.33 each on average. These counts move charge from anions to cations, so they compare only between sites with like neighbours, and to about 0.03 electron. In our tests an imbalance of under 0.2 electron followed the gradient poorly.", "At Y1, Y2, Te1, Te2 and Se, a coarser mesh of k-points may change the gradient by up to a quarter, or by 0.04 × 10²¹ V/m² where it is small.", "At P the asymmetry comes out as 0.00, with Vzz along c. Only Vzz is given as a value, and it shows only that the gradient is near zero, since in a metal so small a one may be mostly the k-mesh's noise."]}, "run_times": {"this_property": ["r²SCAN+rVV10 single point with electric field gradients, 2 runs (16 atoms): 24 s (448 k-points) and 26 s (6×6×6 k-mesh) on 16 vCPUs (Intel Xeon).", "r²SCAN+rVV10 single point (16 atoms, 8×8×8 k-mesh): 22 s on 16 vCPUs (AMD EPYC).", "Together these used 19 vCPU-minutes."]}}